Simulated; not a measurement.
{"formula": "YPdZn", "space_group": "Pnma", "property": "electric field gradients and quadrupole couplings", "method": {"name": "r²SCAN", "program": "dft", "known_error": "In our tests on 74 crystals, 83 quadrupole couplings of various elements lay typically 10% from the measured ones, and within 25% four times in five, though small ones can be far off."}, "notes": ["The gradients are for atoms at rest. Vzz is the tensor's principal value of largest size. A coupling is the size of eQVzz/h, for the isotope's tabulated quadrupole moment Q (Stone, IAEA, INDC(NDS)-0833, 2021)."], "caution": "Some of these results are doubtful; see the notes after them.", "values": {"sites": {"Y": {"Vzz_1e21_V_per_m2": 3.98, "asymmetry": 0.15}, "Pd": {"Vzz_1e21_V_per_m2": null}, "Zn": {"Vzz_1e21_V_per_m2": -2.9, "asymmetry": 0.21, "Vzz_axis": "at 52° to its shortest bond (to Pd)", "isotope": "67Zn", "quadrupole_coupling_size_MHz": 8.57, "highest_NQR_line_MHz": 2.55}}}, "structure": {"cell": {"a": 6.978, "b": 4.13, "c": 8.08}, "sites": [["Y", "4c", 0.0444, 0.25, 0.1908], ["Pd", "4c", 0.2549, 0.25, 0.8836], ["Zn", "4c", 0.1387, 0.25, 0.5656]], "relaxed_in": "r²SCAN", "starting_structure": "a calculated one from the Materials Project"}, "ground_state": {"method": "r²SCAN", "program": "dft", "energy_above_hull_meV_per_atom": 0, "magnetic_order": "none"}, "notes_on_the_results": {"notes": ["In 10²¹ V/m², Vzz comes out as +11.9 (asymmetry 0.66) at Pd. That isn't given as a value, since it's what is left of large parts that cancel, on which our codes have disagreed.", "At Y, a coarser mesh of k-points may change the gradient by up to a quarter, or by 0.04 × 10²¹ V/m² where it is small."]}, "run_times": {"this_property": ["r²SCAN single point with electric field gradients, 2 runs (12 atoms): 14 s (400 k-points) and 18 s (840 k-points) on 16 vCPUs (Intel Xeon)."]}}